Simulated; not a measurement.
{"material": "amorphous Fe₅₇B₂₂Ni₁₄Si₇", "nominal_atomic_percent": {"B": 22.0, "Fe": 57.0, "Ni": 14.0, "Si": 7.0}, "how_its_cells_were_made": "The learned potential PET-OMat-S 1.0 cooled 4 melts of about 100 atoms (starting temperature 2600 to 2700 K) at 70 to 73 K/ps, with its pressure corrected to DFT's, to 45% of their starting temperature, and then to 300 K in a few ps. VASP, in r²SCAN at one k-point, with collinear spin from a ferromagnetic start, then relaxed each glass's atoms and volume at 0 K. So fast a quench leaves more disorder than a real glass has, and the composition may really crystallise or unmix.", "cell": "Number 3 of 4. One cell's values scatter about the glass's.", "atoms_in_the_cell": {"B": 22, "Fe": 57, "Ni": 14, "Si": 7}, "structure": {"method": "A learned potential's quench, relaxed in r²SCAN by VASP.", "cubic_cell_side_angstrom": 10.081, "positions_angstrom": {"B": [[6.56, 9.11, 6.34], [9.01, 7.05, 7.01], [2.97, 4.53, 3.66], [4.07, 3.16, 3.76], [1.07, 3.84, 3.19], [4.33, 6.59, 1.49], [5.65, 2.48, 3.95], [5.09, 9.48, 0.17], [6.26, 7.19, 8.79], [8.18, 9.48, 1.38], [6.74, 5.08, 6.18], [5.25, 4.26, 6.43], [2.16, 9.66, 0.39], [7.38, 7.43, 4.09], [0.65, 6.98, 1.66], [9.59, 0.97, 8.01], [4.85, 4.04, 9.41], [2.07, 7.31, 5.29], [5.54, 8.02, 7.29], [2.78, 5.81, 7.88], [4.87, 2.43, 2.3], [2.51, 1.11, 9.49]], "Fe": [[5.26, 4.86, 4.43], [9.42, 0.13, 2.79], [1.08, 1.29, 0.99], [3.52, 5.57, 9.86], [1.02, 6.62, 7.0], [8.96, 3.06, 2.85], [2.96, 3.09, 0.03], [8.76, 7.7, 2.53], [7.89, 5.98, 8.74], [3.59, 6.61, 3.6], [2.62, 7.82, 1.3], [7.86, 5.43, 4.2], [7.08, 1.54, 2.77], [4.42, 4.58, 2.04], [6.06, 9.82, 8.46], [0.83, 2.37, 8.8], [2.06, 5.4, 1.85], [8.02, 0.4, 6.93], [5.45, 8.12, 4.77], [8.79, 5.08, 6.54], [6.95, 8.05, 0.52], [4.53, 2.5, 5.73], [9.8, 5.44, 2.78], [1.23, 7.7, 3.34], [8.8, 2.7, 6.95], [1.29, 5.49, 4.6], [9.86, 6.01, 0.22], [0.47, 3.65, 0.97], [9.61, 7.17, 4.97], [6.64, 3.93, 8.18], [7.68, 1.91, 8.98], [0.59, 1.38, 6.24], [5.92, 5.55, 0.26], [3.6, 3.84, 7.78], [9.82, 9.02, 6.89], [8.03, 3.85, 0.5], [8.2, 9.15, 4.89], [3.33, 5.36, 5.86], [4.62, 8.72, 2.11], [6.71, 4.02, 2.59], [4.56, 7.62, 9.7], [3.22, 8.8, 4.44], [4.54, 10.0, 6.48], [3.49, 9.46, 8.71], [7.13, 3.23, 5.23], [4.73, 1.69, 8.88], [0.81, 1.72, 3.65], [1.92, 7.46, 9.14], [8.7, 9.88, 9.47], [5.09, 5.89, 7.73], [3.52, 7.55, 6.9], [3.87, 0.9, 1.03], [6.79, 9.17, 2.94], [0.25, 8.84, 0.91], [1.13, 4.06, 6.91], [2.72, 1.57, 7.42], [2.15, 10.0, 2.63]], "Ni": [[8.72, 1.42, 4.76], [5.79, 2.88, 0.6], [9.85, 3.64, 4.91], [2.64, 2.76, 2.4], [2.04, 9.32, 6.56], [1.04, 9.94, 8.76], [7.18, 7.01, 6.07], [4.52, 0.76, 3.49], [6.56, 0.51, 0.68], [2.26, 3.13, 4.98], [7.69, 8.26, 7.98], [6.05, 6.67, 2.69], [6.38, 0.7, 5.03], [1.46, 4.84, 9.12]], "Si": [[8.78, 1.61, 0.98], [9.36, 4.18, 8.7], [9.69, 7.79, 8.9], [7.84, 5.91, 1.47], [2.74, 0.92, 5.02], [0.6, 9.54, 4.68], [6.26, 1.82, 7.06]]}}, "density": {"method": "The volume that VASP's r²SCAN gave after the learned potential's quench.", "known_error": "Against 31 measured amorphous metals it was 3% high on average, and its root-mean-square error in a change was 9%.", "g_per_cm3": 7.2}}